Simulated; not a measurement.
{"formula": "Ag5BiTe4", "space_group": "Pmmn", "property": "band gap", "method": {"name": "HSE06, without phonons or spin–orbit coupling, but for the values that name the coupling", "program": "dft", "known_error": "In our tests on 80 compounds of Cu or Ag, HSE06 missed the measured gap by 0.35 eV on average, and was usually too narrow."}, "notes": ["HSE06's band edges were sought on its k-mesh, at points where the ground state's bands lie at or near their edges, and where its own levels pointed to a narrower gap. So a place that symmetry doesn't fix is usually taken from those bands, and is only rough.", "The change that spin–orbit coupling makes to the gap is from HSE06 made self-consistent with it.", "Coordinates of k are in the reciprocal axes of the conventional cell.", "The remaining notes are on the crystal's structure and ground state.", "The ground state's band edges weren't searched for again with spin–orbit coupling, so its gap with that may be too wide. The ground state's two gaps alone don't show whether spin–orbit coupling has inverted the bands."], "caution": "Some of these results are doubtful; see the notes after them.", "structure": {"origin_choice": 2, "cell": {"a": 11.343, "b": 10.039, "c": 4.548}, "sites": [["Ag", "2a", 0.25, 0.25, 0.1146], ["Ag", "8g", 0.0636, 0.0503, 0.2414], ["Bi", "2b", 0.25, 0.75, 0.6389], ["Te", "4e", 0.25, 0.0572, 0.6252], ["Te", "4f", 0.5542, 0.25, 0.9254]], "relaxed_in": "r²SCAN+rVV10", "starting_structure": "a calculated one from the Alexandria database"}, "values": {"band_gap_eV": 0.4, "gap_type": "indirect", "valence_top_at": "zone-boundary point k = (0.5, 0.5, 0.5)", "conduction_bottom_at": "near k = (0, 0, 0.14)", "least_direct_gap_eV": 0.66, "least_direct_gap_at": "Γ", "band_gap_with_spin_orbit_eV": 0.35, "least_direct_gap_with_spin_orbit_eV": 0.63}, "ground_state": {"method": "r²SCAN+rVV10", "program": "dft", "energy_above_hull_meV_per_atom": 41, "band_gap_eV": 0.17, "band_gap_with_spin_orbit_eV": 0.15, "magnetic_order": "none"}, "notes_on_the_results": {"notes": ["In so narrow a gap the coupling may have inverted the bands, which this calculation doesn't check.", "The remaining notes are on the crystal's structure and ground state.", "The crystal's relaxation moved far from the starting structure."]}, "run_times": {"this_property": ["HSE06 single point with band energies, 2 runs (20 atoms, 32 k-points): 64 s (bands at 3 k-points) and 66 s (bands at 4 k-points) on 32 vCPUs (AMD EPYC).", "HSE06 single point with band energies, 4 runs (20 atoms): from 35 s (8 k-points, bands at 4 k-points) to 98 s (20 k-points, bands at 5 k-points) on 16 vCPUs (AMD EPYC), summing to 4.3 min.", "HSE06 single point (20 atoms, 32 k-points): 2.0 min on 32 vCPUs (AMD EPYC).", "HSE06 single point, 2 runs (20 atoms): 1.8 min (8 k-points) and 2.3 min (20 k-points) on 16 vCPUs (AMD EPYC).", "HSE06+SOC single point with band energies, 2 runs (20 atoms, 20 k-points): 4.2 min (bands at 2 k-points) and 5.4 min (bands at 5 k-points) on 32 vCPUs.", "Together these used 9.6 vCPU-hours."]}}